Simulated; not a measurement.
{"formula": "Li2W(PO4)2", "space_group": "P2_1/c", "property": "a calculation that gave no result", "of": {"calculation": "magnetocrystalline anisotropy", "settings": {"functional": "r2SCAN", "self-consistent": false}}, "method": {"name": "magnetocrystalline anisotropy, for the crystal as relaxed in r²SCAN+U (U = 3 eV on W)", "program": "dft"}, "notes": ["The remaining notes are on the crystal's structure and ground state.", "The gap in r²SCAN+U may be too narrow, but a U on Mo or W can also open a gap in a crystal that is really a metal.", "The magnetic orders were compared without spin–orbit coupling, which is strong on W, and can change which is lowest.", "r²SCAN+U can choose the wrong magnetic order, or give one to a crystal that really has none."], "caution": "The crystal's structure or ground state is in some doubt; see the notes after the results.", "structure": {"cell": {"a": 5.07, "b": 7.934, "c": 8.959, "beta": 122.21}, "sites": [["Li", "4e", 0.0157, 0.1277, 0.4121], ["W", "2a", 0, 0, 0], ["P", "4e", 0.3363, 0.195, 0.801], ["O", "4e", 0.1926, 0.0721, 0.6529], ["O", "4e", 0.2036, 0.123, 0.2368], ["O", "4e", 0.2714, 0.157, 0.9474], ["O", "4e", 0.3016, 0.6957, 0.6108]], "relaxed_in": "r²SCAN+U (U = 3 eV on W)", "starting_structure": "a calculated one from the Alexandria database"}, "ground_state": {"method": "r²SCAN+U", "program": "dft", "energy_above_hull_meV_per_atom": 5, "magnetic_order": "ferromagnetic"}, "notes_on_the_results": {"notes": ["The anisotropy is not settled, since second variation couldn't be solved, and self-consistent runs alone aren't made for an order of so low a symmetry. The finest k-mesh has 54 points, with a smearing of 0.05 eV.", "The remaining notes are on the crystal's structure and ground state.", "Learned potentials relaxed some other structures of this formula and put them higher, and DFT didn't calculate them, so one may still be lower."]}, "run_times": {"this_calculation": ["r²SCAN single point with force-theorem magnetic anisotropy, stopped by an error (26 atoms, 45 k-points, spin-polarised): 86 s on 16 vCPUs (AMD EPYC).", "r²SCAN single point, 2 runs (26 atoms, spin-polarised): 18 s (45 k-points) and 41 s (54 k-points) on 16 vCPUs.", "pymatgen, Ewald sums of magnetic dipoles: 1 s on 4 vCPUs (Intel Xeon).", "Together these used 39 vCPU-minutes."]}}